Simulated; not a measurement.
{"formula": "LaFeRu", "space_group": "Imma", "property": "plasma frequency and Fermi velocity", "method": {"name": "r²SCAN", "program": "The DFT code and BoltzTraP2 26.3.1", "known_error": "In our tests on 28 metals, its plasma frequencies missed the measured ones by 13% in the median and were mostly too high, most of all in the magnets Fe and FeSn, at 1.7 and 2.6 times the measured."}, "notes": ["BoltzTraP2 interpolated the bands from 2008 irreducible k-points. The sums over the Fermi surface are at 300 K, without spin–orbit coupling, averaged over magnetic domains. The plasma frequency is Drude's, unscreened. All electrons are taken to have one mean free path λ, which isn't calculated. Correlations that make electrons heavier are left out.", "These are the figures of the magnetic order that is given, and can change much with that order.", "The remaining notes are on the crystal's structure and ground state.", "r²SCAN puts the magnetic metals Cr, Fe and Co too low in energy beside many of their compounds, so one that has been made can seem unstable, most of all where that element is among its competing phases.", "r²SCAN can give a metal moments that are too large, or that the real one lacks, and can choose the wrong order."], "caution": "The crystal's structure or ground state is in some doubt; see the notes after the results.", "values": {"plasma_frequency_eV": 2.37, "rms_fermi_velocity_1e5_m_per_s": 2.51, "resistivity_times_mean_free_path_1e-16_ohm_m2": 24.0, "lowest_plasma_frequency_eV": 2.28, "highest_plasma_frequency_eV": 2.53, "resistivity_times_mean_free_path_along_best_axis_1e-16_ohm_m2": 22.2, "resistivity_times_mean_free_path_along_worst_axis_1e-16_ohm_m2": 25.3}, "structure": {"cell": {"a": 5.151, "b": 5.756, "c": 7.477}, "sites": [["La", "4e", 0, 0.25, 0.6274], ["Fe", "4c", 0.25, 0.25, 0.25], ["Ru", "4a", 0, 0, 0]], "relaxed_in": "r²SCAN", "starting_structure": "a calculated one from the Alexandria database"}, "ground_state": {"method": "r²SCAN", "program": "dft", "energy_above_hull_meV_per_atom": 108, "magnetic_order": "antiferromagnetic", "kind_of_order_is_decided_in_this_method": false}, "notes_on_the_results": {"notes": ["The plasma frequency is 2.53 eV along b, 2.29 along c and 2.28 along a, with a root mean square of 2.37. On their own k-mesh, these sums have 0.63 states per eV and atom at the Fermi level.", "The resistivity times λ is 22.2 × 10⁻¹⁶ Ω m² along b, 24.8 along a and 25.3 along c, with a harmonic mean of 24.0.", "The remaining notes are on the crystal's structure and ground state.", "The magnetic order is undecided, since the lowest states are too close to rank with confidence.", "In its magnetic order, a distortion shifts atoms by up to 0.01 Å, which is averaged out in the structure that is given."]}, "run_times": {"this_property": ["r²SCAN single point with band energies, 11 runs (12 atoms, 500 k-points, spin-polarised): from 70 s (bands at 95 k-points) to 2.9 min (bands at 320 k-points) on 16 vCPUs (Intel Xeon), summing to 19 min.", "BoltzTraP2, band interpolation and Boltzmann transport, 4 runs (12 atoms, 18 bands): from 3 s (270 irreducible k-points) to 17 s (2,008 irreducible k-points) on 4 vCPUs (AMD EPYC), summing to 29 s.", "Together these used 5.1 vCPU-hours."]}}